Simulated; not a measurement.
{"formula": "Rb5Hg3F12", "space_group": "P-62m", "property": "band gap", "method": {"name": "HSE06, without phonons or spin–orbit coupling", "program": "dft", "known_error": "In our tests HSE06 and r²SCAN disagreed on which magnets are half-metals, as on Co₂MnSi and Co₂FeSi, and we have no test of one spin's gap against measurement."}, "notes": ["HSE06 exaggerates a metal's splitting of the spins, and can make a half-metal of one that really has no such gap, or no moments.", "The calculation keeps the crystal's symmetry, so it could miss a gap that needs orbitals or charges to order, or atoms to pair.", "The remaining notes are on the crystal's structure and ground state.", "Without a U, r²SCAN can turn an insulating oxide or halide with moments into a metal.", "r²SCAN can give a metal moments that are too large, or that the real one lacks, and can choose the wrong order."], "caution": "The crystal's structure or ground state is in some doubt; see the notes after the results.", "structure": {"cell": {"a": 10.978, "c": 3.767}, "sites": [["Rb", "2c", "1/3", "2/3", 0], ["Rb", "3f", 0.2785, 0, 0], ["Hg", "3g", 0.6574, 0, 0.5], ["F", "3f", 0.5287, 0, 0], ["F", "3f", 0.788, 0, 0], ["F", "6k", 0.2188, 0.4431, 0.5]], "relaxed_in": "r²SCAN", "starting_structure": "a calculated one from the Alexandria database"}, "values": {"band_gap_eV": 0.0, "gap_of_one_spin_eV": 4.73, "sizes_of_the_largest_moments_within_atomic_spheres_μB": {"Hg": 0.11}}, "ground_state": {"method": "r²SCAN", "program": "dft", "energy_above_hull_meV_per_atom": 3, "band_gap_eV": 0.0, "band_gap_with_spin_orbit_eV": 0.0, "magnetic_order": "ferromagnetic", "kind_of_order_is_decided_in_this_method": false}, "notes_on_the_results": {"notes": ["It is a half-metal in HSE06: the majority spin has a gap of 4.73 eV, with the Fermi level about 0.7 eV above the gap's lower edge.", "In r²SCAN it is a half-metal too.", "The remaining notes are on the crystal's structure and ground state.", "The magnetic order is undecided, since a rougher run with opposed spins, which are slight within the atomic spheres, ended near or below parallel spins and wasn't followed up."]}, "run_times": {"this_property": ["HSE06 single point with band energies (20 atoms, 63 k-points, bands at 5 k-points, spin-polarised): 3.2 min on 16 vCPUs (Intel Xeon)."]}}